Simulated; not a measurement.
{"formula": "RbPN2", "space_group": "C2/c", "property": "effective masses", "method": {"name": "r²SCAN without spin–orbit coupling or phonons, as the bare bands' conductivity masses, averaged over each edge's carriers at 300 K", "program": "The DFT code and BoltzTraP2 26.3.1", "known_error": "In our tests against HSE06 with spin–orbit coupling, r²SCAN's mean masses were 8% off for the electrons of 12 semiconductors and 13% off for the holes of nine, which were mostly too light."}, "notes": ["A carrier's mass is the harmonic mean over directions.", "The distance to the next band is the least at one k-point, among the states within 0.1 eV of the edge.", "Values are capped at 50 mₑ. A heavier mass is only rough, and the interpolation's noise can make it far too light.", "Coordinates of k are in the reciprocal axes of the conventional cell.", "The remaining notes are on the crystal's structure and ground state.", "The gap in r²SCAN is typically 20 to 30% too narrow, by our tests."], "structure": {"cell": {"a": 6.329, "b": 10.586, "c": 4.519, "beta": 110.08}, "sites": [["Rb", "4e", 0, 0.1551, 0.25], ["P", "4e", 0, 0.5016, 0.25], ["N", "8f", 0.1472, 0.4198, 0.0732]], "relaxed_in": "r²SCAN", "starting_structure": "a calculated one from the Open Quantum Materials Database"}, "values": {"electron_mass_mₑ": 0.45, "electron_masses_by_direction_mₑ": {"at 2° from the normal to the ab plane": 0.37, "at 2° from a": 0.47, "along b": 0.55}, "electron_density_of_states_mass_mₑ": 0.45, "effective_density_of_conduction_states_at_300_K_per_cm3": 7.6e+18, "conduction_bottom_at": "Γ", "distance_to_the_next_conduction_band_eV": 1.88, "hole_mass_mₑ": 2.1, "hole_masses_by_direction_mₑ": {"along c": 0.8, "normal to the bc plane": 5.5, "along b": "over 50"}, "hole_density_of_states_mass_mₑ": 6.1, "effective_density_of_valence_states_at_300_K_per_cm3": 3.8e+20, "valence_top_at": "near k = (0, 0.51, 0)", "distance_to_the_next_valence_band_eV": 1.34}, "ground_state": {"method": "r²SCAN", "program": "dft", "energy_above_hull_meV_per_atom": 27, "magnetic_order": "none"}, "notes_on_the_results": {"notes": ["The valence band comes within 0.02 eV of its top at Γ too.", "Holes, whose edge lies at a point near k = (0, 0.51, 0): 0.80 mₑ along c, 5.46 normal to the bc plane and 970 along b, with a harmonic mean of 2.10. Their band comes within 0.02 eV of that edge at Γ, where the gap counts as direct. Their density-of-states mass, with all bands and valleys, is 6.09 mₑ. At the edge's own wavevector, the next band lies 1.47 eV lower. Among the states within 0.1 eV of the edge, that vertical distance falls to about 1.34 eV.", "The remaining notes are on the crystal's structure and ground state.", "The crystal lies 27 meV per atom above another structure of this formula, one from our own calculations in space group Cmce."]}, "run_times": {"this_property": ["r²SCAN single point with band energies, 2 runs (8 atoms, 80 k-points): 8 s (bands at 1 k-point) and 9 s (bands at 124 k-points) on 4 vCPUs (Intel Xeon).", "r²SCAN single point with band energies, 4 runs (8 atoms, 80 k-points): from 3 s (bands at 320 k-points) to 9 s (bands at 257 k-points) on 16 vCPUs, summing to 27 s.", "BoltzTraP2, band interpolation and Boltzmann transport (8 atoms, 2 bands, 634 irreducible k-points): 7 s on 4 vCPUs (Intel Xeon).", "Together these used 8.8 vCPU-minutes."]}}